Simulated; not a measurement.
{"material": "P-6m2 LiPd(0001) on R-3m Bi₄Se₃(0001)", "family": "joints between two conductors", "design": {"substrate": "Bi4Se3", "film": "LiPd", "fit": 1}, "method": "One abrupt interface between two stoichiometric slabs in vacuum, at 0 K, with the film strained to the substrate. Indices are on the axes of each space group's standard setting. Each crystal was relaxed beforehand in r²SCAN+rVV10 in VASP. The learned potential PET-MAD ranked its faces and endings, and with D3 chose the arrangement, and but for magnetic metals and some other magnets set the film's thinning and inner displacements and each slab's far face, which DFT holds as they are. r²SCAN+rVV10 in our DFT code (PAW, 480 eV, dipole correction) relaxed up to 6 Å on each side of the interface, and the same atoms of each slab alone, for up to three pairs of endings. The values are those of the pair with the highest work of separation less the cost of its two cuts, which is the potential's less what the bare slabs gain in DFT.", "check_against_measurements": {"summary": "The works were compared with published values for 30 pairs. The 6 pairs of solid elements, whose values rest on estimated surface energies, were 0.27 J/m² off (root mean square), but the 24 of a metal on a carbide, nitride or boride, mostly measured as liquid drops and then raised by 28% (the median by which the solid metals' calculated surface energies exceed their liquids' measured surface tensions), were 1.3 J/m² too high on average, and their differences hardly beat predicting none (1.15 against 1.26 J/m²). The work functions of 41 faces, nearly all of elements, were 0.31 eV off, and 0.11 eV too low on average. Works between other compounds, and the distance, are unchecked. About a fifth of the library was added after this comparison: most of its magnets, ordered alloys and semimetals, every crystal of over 24 atoms, and those with Pr, Nd or a noble gas.", "properties": {"work of separation": {"bar": "missed, with an error in a change of 1.18 J/m², against a bar of 0.45 and 1.44 for predicting no change", "least_change_taken_as_resolved": "1.45 J/m²"}, "contact potential": {"bar": "missed, with an error in a change of 0.41 eV, against a bar of 0.30 and 0.82 for predicting no change", "least_change_taken_as_resolved": "0.45 eV"}}}, "warnings": ["Nothing tests how far the two crystals would react in time, or whether this interface could be grown. Other faces, endings or oxygen contents can give very different values."], "caution": "Some of these results are doubtful; see the notes after them.", "substrate": {"formula": "Bi4Se3", "space_group": "R-3m", "lattice_lengths_A": [4.275, 4.275, 40.73], "face": "(0001)", "cells_in_the_ending": 1, "outer_planes_before_relaxing": "Se, Bi at 1.5 Å", "on_the_relaxed_bare_face": "each element's outermost atom lies at a depth of 0.0 Å for Se and 1.5 Å for Bi", "bare_work_function_eV": 4.96}, "film": {"formula": "LiPd", "space_group": "P-6m2", "lattice_lengths_A": [2.76, 2.76, 4.127], "face": "(0001)", "cells_in_the_ending": 1, "outer_planes_before_relaxing": "Li, Pd at 2.1 Å", "on_the_relaxed_bare_face": "each element's outermost atom lies at a depth of 0.0 Å for Li and 1.9 Å for Pd", "note": "The lattice lengths are the unstrained crystal's, and the bare levels the strained film's.", "bare_work_function_eV": 3.67}, "fit": "7 cells of LiPd(0001) on 3 of Bi₄Se₃(0001), with [41-50] along [10-10], in 47.5 Å² and 63 atoms; the film is strained by +1.4% and +1.4% in the plane and −0.6% along its normal", "values": {"work_of_separation_J_per_m2": 1.39, "shortest_distance_across_A": 2.37, "contact_potential_eV": -1.29}, "standard_errors": {}, "definitions": {"work_of_separation_J_per_m2": "The energy to part the interface into two relaxed slabs, with the film still strained.", "shortest_distance_across_A": "The shortest distance between an atom of the substrate and one of the film.", "contact_potential_eV": "The film's work function less the substrate's, on the bare faces that join."}, "search": ["the learned potential PET-MAD, with D3's dispersion, relaxed 64 placings of 4 pairs of endings, and has a work of separation of 1.61 J/m² for this one", "Bi₄Se₃ ends, before relaxing and in one cell of its face, in Se, Bi at 1.5 Å", "LiPd ends, before relaxing and in one cell of its face, in Li, Pd at 2.1 Å"], "other_endings": ["in the same DFT with Bi₄Se₃ ending in Bi, Bi at 1.7 Å and LiPd ending in Pd, Li at 2.1 Å, which ranks 0.14 J/m² behind: contact potential +0.87 eV and work of separation 1.24 J/m², with a bare work function of 4.42 eV for Bi₄Se₃, a bare work function of 5.28 eV for LiPd and Pd–Bi nearest across (its joined cell's furthest atom, of Pd, moved 0.18 Å)", "in the same DFT with Bi₄Se₃ ending in Bi, Bi at 1.7 Å, which ranks 0.48 J/m² behind: contact potential −0.75 eV and work of separation 0.90 J/m², with a bare work function of 4.42 eV for Bi₄Se₃ and Li–Bi nearest across (its joined cell's furthest atom, of Li, moved 0.23 Å)"], "bonding": "shortest distance across 2.37 Å (Li–Se, the film's atom first); contacts within 1.17 times their covalent radii and 0.7 Å of both atoms' shortest: Li–Se 19.0 per nm² at 2.37–2.86 Å", "structure": {"cell_A": [[0.0, 7.404, 0.0], [-6.412, -3.702, 0.0], [0.0, 0.0, 38.4]], "symbols": "Bi Bi Se Bi Se Bi Se Bi Bi Se Bi Se Bi Se Bi Bi Se Bi Se Bi Se Pd Li Pd Li Pd Li Pd Li Pd Li Pd Li Pd Li Pd Li Pd Li Pd Li Pd Li Pd Li Pd Li Pd Li Pd Li Pd Li Pd Li Pd Li Pd Li Pd Li Pd Li", "substrate_atoms": 21, "positions_from_the_learned_potential_A": [[-2.14, 1.23, 7.62], [-6.41, 3.7, 9.37], [-4.27, 2.47, 11.96], [-2.14, 1.23, 13.47], [-4.28, -0.01, 15.48], [-4.25, 2.48, 17.09], [-2.21, 1.11, 18.83], [-4.27, 4.94, 7.62], [-2.14, 3.7, 9.37], [-6.41, -1.23, 11.96], [-4.27, 4.94, 13.47], [-0.01, 0.01, 15.47], [-0.02, 2.48, 17.11], [-4.34, -2.41, 18.82], [-6.41, 1.23, 7.62], [-4.27, 0.0, 9.37], [-2.14, -1.23, 11.96], [-6.41, 1.23, 13.47], [-2.11, 3.7, 15.42], [-2.13, 6.14, 17.1], [-6.27, 1.26, 18.82], [-5.94, 2.08, 30.78], [-6.24, 3.66, 28.82], [-5.95, 2.08, 26.75], [-6.26, 3.67, 24.73], [-5.91, 2.11, 22.68], [-6.28, 3.67, 20.43], [-3.19, 2.61, 30.78], [-3.5, 4.19, 28.82], [-3.2, 2.61, 26.75], [-3.53, 4.18, 24.75], [-3.2, 2.59, 22.74], [-3.52, 4.16, 20.91], [-4.11, -0.04, 30.78], [-4.41, 1.55, 28.82], [-4.12, -0.04, 26.75], [-4.44, 1.53, 24.75], [-4.13, -0.03, 22.65], [-4.35, 1.53, 20.6], [-0.45, 3.14, 30.78], [-0.75, 4.72, 28.82], [-0.45, 3.14, 26.75], [-0.76, 4.74, 24.75], [-0.45, 3.14, 22.76], [-0.77, 4.76, 20.99], [-1.36, 0.49, 30.78], [-1.66, 2.08, 28.82], [-1.37, 0.49, 26.75], [-1.68, 2.06, 24.75], [-1.37, 0.44, 22.67], [-1.66, 2.09, 20.93], [-2.28, 5.25, 30.78], [-2.58, -0.57, 28.82], [-2.28, 5.25, 26.75], [-2.6, -0.55, 24.75], [-2.32, 5.26, 22.76], [-2.66, -0.66, 20.65], [-5.03, -2.68, 30.78], [-5.33, -1.09, 28.82], [-5.03, -2.68, 26.75], [-5.33, -1.1, 24.75], [-5.08, -2.67, 22.67], [-5.41, -1.01, 20.67]], "relaxed_positions_A": [[-2.14, 1.23, 7.62], [-6.41, 3.7, 9.37], [-4.27, 2.47, 11.96], [-2.14, 1.23, 13.47], [-4.27, -0.01, 15.49], [-4.25, 2.48, 17.05], [-2.18, 1.13, 18.8], [-4.27, 4.94, 7.62], [-2.14, 3.7, 9.37], [-6.41, -1.23, 11.96], [-4.27, 4.94, 13.47], [0.0, 0.01, 15.47], [-0.01, 2.47, 17.09], [-4.32, -2.42, 18.79], [-6.41, 1.23, 7.62], [-4.27, 0.0, 9.37], [-2.14, -1.23, 11.96], [-6.41, 1.23, 13.47], [-2.11, 3.7, 15.43], [-2.13, 6.15, 17.06], [-6.28, 1.27, 18.79], [-5.95, 2.08, 30.83], [-6.26, 3.66, 28.87], [-5.96, 2.07, 26.8], [-6.27, 3.66, 24.78], [-5.92, 2.11, 22.7], [-6.28, 3.66, 20.36], [-3.2, 2.6, 30.83], [-3.51, 4.19, 28.87], [-3.21, 2.6, 26.8], [-3.53, 4.18, 24.79], [-3.22, 2.59, 22.76], [-3.54, 4.18, 20.91], [-4.12, -0.04, 30.83], [-4.42, 1.55, 28.87], [-4.13, -0.04, 26.8], [-4.46, 1.53, 24.79], [-4.13, -0.03, 22.67], [-4.37, 1.54, 20.58], [-0.46, 3.13, 30.83], [-0.76, 4.72, 28.87], [-0.46, 3.13, 26.8], [-0.77, 4.73, 24.79], [-0.45, 3.14, 22.77], [-0.78, 4.75, 20.96], [-1.37, 0.49, 30.83], [-1.68, 2.07, 28.87], [-1.38, 0.49, 26.8], [-1.68, 2.06, 24.79], [-1.37, 0.44, 22.7], [-1.68, 2.07, 20.93], [-2.29, 5.25, 30.83], [-2.59, -0.57, 28.87], [-2.3, 5.25, 26.8], [-2.61, -0.55, 24.79], [-2.32, 5.27, 22.77], [-2.65, -0.63, 20.62], [-5.04, -2.68, 30.83], [-5.34, -1.1, 28.87], [-5.04, -2.69, 26.8], [-5.32, -1.11, 24.79], [-5.09, -2.67, 22.7], [-5.4, -1.03, 20.65]], "largest_force_eV_per_A": 0.015}, "notes_on_the_results": {"warnings": ["Bi₄Se₃ has few states at its Fermi level, which its faces, strain or doping can therefore move, and it's calculated without spin–orbit coupling."]}, "run_times": ["structure search with the learned potential PET-MAD and D3 (63 atoms): 120 s on 16 vCPUs (AMD EPYC).", "r²SCAN+rVV10 relaxation of a slab in our DFT code, 7 runs (21 to 63 atoms): 26 to 150 s each on 16 vCPUs (AMD EPYC, Intel Xeon).", "r²SCAN+rVV10 single point of a slab in our DFT code, 3 runs (63 atoms): 154 to 210 s each on 60 vCPUs (AMD EPYC, Intel Xeon).", "r²SCAN+rVV10 single point of a slab in our DFT code, 4 runs (21 to 42 atoms): 32 to 97 s each on 16 vCPUs (AMD EPYC)."]}